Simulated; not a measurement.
{"formula": "Cu5O2(PO4)2", "space_group": "P-1", "property": "relaxed structure and formation energy", "method": {"name": "r²SCAN", "program": "dft", "known_error": "On oxides and halides in our tests, it missed measured formation enthalpies by 0.07 eV per atom and volumes by 1% on average. Its competing phases and elements may have used any of our builds. Put on one zero, their energies agreed within 0.13 meV per atom in nine of ten, but about one magnetic run in fifty ended in another state."}, "notes": ["The hull is built from a list of measured and predicted phases of these elements, in the same method. Most of those were relaxed by a learned potential and then loosely by DFT, which in a few left the potential's cell as it was.", "In our tests the cohesive energies of 22 transition metals missed by 0.4 eV per atom on average, and a compound carries its elements' errors in proportion.", "A label such as Cu1 counts that element's sites, in the structure's order.", "The formation energy is relative to fcc Cu, black P (measured enthalpies usually start from red P or else from white P, which lies higher) and O₂ molecules.", "Our list of phases has no other structure of this formula, so none was compared.", "Its gap is called direct or indirect in the zone of the magnetic cell, which is twice as large as the crystal's primitive cell and folds its bands.", "r²SCAN can choose the wrong magnetic order, or give one to a crystal that really has none."], "caution": "Some of these results are doubtful; see the notes after them.", "values": {"formation_energy_eV_per_atom": -1.45, "energy_above_hull_meV_per_atom": 6, "cohesive_energy_eV_per_atom": 4.66, "band_gap_eV": 1.07, "gap_is_direct": false, "least_direct_gap_eV": 1.1, "density_g_per_cm3": 4.63, "volume_Å3_per_atom": 11.4, "magnetic_order": "antiferromagnetic", "kind_of_order_is_decided_in_this_method": true, "net_moment_μB_per_formula_unit": 0.0, "dimensions_of_bonding": 3, "is_polar": false, "nearest_neighbours_Å": {"P–O": 1.51, "Cu–O": 1.88}, "neighbours": {"Cu1": "4 O (2 at 1.92 and 2 at 2.05 Å) [CuO₄ square, angles 82 to 98°]", "Cu2": "5 O (4 at 1.88 to 1.98 and 1 at 2.56 Å)", "Cu3": "5 O at 1.92 to 2.27 Å", "P": "4 O at 1.51 to 1.58 Å", "O1": "4 Cu (1 at 1.92, 1 at 1.93 and 2 at 1.94 Å)", "O2": "1 P at 1.55 Å and 2 Cu at 1.94 and 1.98 Å", "O3": "1 P at 1.51 Å and 1 Cu at 1.88 Å (P–O–Cu 131°)", "O4": "1 P at 1.58 Å and 3 Cu (1 at 2.05, 1 at 2.13 and 1 at 2.27 Å)", "O5": "1 P at 1.54 Å and 2 Cu at 1.92 and 2.56 Å"}, "shortest_distances_of_other_pairs_Å": {"Cu–Cu": 2.86}, "lowest_mixture_of_other_formulas": [{"formula": "Cu3(PO4)2", "space_group": "P-1", "share_of_atoms": 0.765, "formation_energy_eV_per_atom": -1.667, "structure_is_from": "the Materials Project"}, {"formula": "CuO", "space_group": "C2/c", "share_of_atoms": 0.235, "formation_energy_eV_per_atom": -0.771, "structure_is_from": "the Materials Project"}], "energy_above_that_mixture_meV_per_atom": 6}, "measured": ["Measured at an unlisted temperature: a = 5.200 Å, b = 5.304 Å, c = 7.603 Å, α = 82.56°, β = 89.81° and γ = 68.34° (Brunel-Laügt and Guitel, Acta Crystallographica B 33, 3465, 1977; COD 2106262). The relaxed volume is 0.4% larger. In the measured cell, the relaxed fractional coordinates put every atom within 0.08 Å of its measured place.", "Measured: volume 11.35 Å³/atom (diffraction)."], "structure": {"cell": {"a": 5.244, "b": 5.263, "c": 7.627, "alpha": 82.74, "beta": 89.67, "gamma": 68.25}, "sites": [["Cu", "1a", 0, 0, 0], ["Cu", "2i", 0.1181, 0.7497, 0.638], ["Cu", "2i", 0.2846, 0.3824, 0.0544], ["P", "2i", 0.4505, 0.844, 0.2893], ["O", "2i", 0.0474, 0.6829, 0.8847], ["O", "2i", 0.189, 0.8993, 0.3988], ["O", "2i", 0.3034, 0.3766, 0.6111], ["O", "2i", 0.378, 0.7523, 0.1129], ["O", "2i", 0.4927, 0.8902, 0.7601]], "relaxed_in": "r²SCAN", "before_relaxation": {"source": "a measured one from the Crystallography Open Database", "space_group": "P-1", "cell": {"a": 5.2, "b": 5.304, "c": 7.603, "alpha": 82.56, "beta": 89.81, "gamma": 68.34}, "sites": [["Cu", "1a", 0, 0, 0], ["Cu", "2i", 0.1195, 0.7516, 0.6388], ["Cu", "2i", 0.2852, 0.3874, 0.0593], ["P", "2i", 0.4579, 0.8428, 0.2923], ["O", "2i", 0.0457, 0.6856, 0.8878], ["O", "2i", 0.2007, 0.9008, 0.4028], ["O", "2i", 0.2938, 0.3777, 0.6091], ["O", "2i", 0.3796, 0.7508, 0.1176], ["O", "2i", 0.4806, 0.8965, 0.7616]]}}, "notes_on_the_results": {"notes": ["DFT reaches this structure both by itself and after a learned potential has taken the relaxation's first steps. No distortion of lower symmetry was looked for, except any that an order of spins or orbitals brings, so the crystal may be unstable against one.", "Through its 4 O, Cu1 shares edges with 2 Cu, and corners with 6 Cu (Cu–O–Cu 101 to 119°) and 2 P. Through its 5 O, Cu2 shares an edge with 1 Cu, and corners with 4 Cu (Cu–O–Cu 111 to 125°) and 4 P. Through its 5 O, Cu3 shares edges with 3 Cu, and corners with 5 Cu (Cu–O–Cu 101 to 125°) and 3 P. Through its 4 O, P shares corners with 8 Cu.", "The relaxed crystal is itself among the listed phases, one from the Materials Project, and the Materials Project or the COD lists a sample in its space group.", "Without a U, the gap in r²SCAN of a compound with moments on an open d shell can be several times too narrow."]}, "run_times": {"relaxation_and_ground_state": ["r²SCAN single point, 53 runs: from 5 s (17 atoms, 100 k-points, light settings) to 39 s (34 atoms, 112 k-points, spin-polarised) on 16 vCPUs (AMD EPYC), summing to 13 min.", "r²SCAN relaxation, 5 runs (spin-polarised): from 17 s (17 atoms, 60 k-points, 5 steps) to 28 s (17 atoms, 100 k-points, 8 steps) on 16 vCPUs (AMD EPYC), summing to 1.9 min.", "r²SCAN single point with band energies, 2 runs (34 atoms, 112 k-points, spin-polarised): 45 s (bands at 53 k-points) and 57 s (bands at 100 k-points) on 16 vCPUs (AMD EPYC).", "Together these used 4.5 vCPU-hours."]}}